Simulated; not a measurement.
{"material": "Pnnm Pd₂B(010) on I4₁/amd Mo₂N(001)", "family": "joints between two conductors", "design": {"substrate": "Mo2N", "film": "Pd2B", "fit": 1}, "method": "One abrupt interface between two stoichiometric slabs in vacuum, at 0 K, with the film strained to the substrate. Each crystal was relaxed beforehand in r²SCAN+rVV10 in VASP. The learned potential PET-MAD ranked its faces and endings, and with D3 chose the arrangement, and but for a ferromagnet set the film's thinning and inner displacements and each slab's far face, which DFT holds as they are. r²SCAN+rVV10 in our DFT code (PAW, 480 eV, dipole correction) relaxed up to 6 Å on each side of the interface, and the same atoms of each slab alone, for up to three pairs of endings. The values are those of the pair with the highest work of separation less what its two cuts cost in the potential.", "check_against_measurements": {"summary": "The works were compared with published values for 30 pairs. The 6 pairs of solid elements, whose values rest on estimated surface energies, were 0.27 J/m² off (root mean square), but the 24 of a metal on a carbide, nitride or boride, mostly measured as liquid drops and then raised by 28% (the median by which the solid metals' calculated surface energies exceed their liquids' measured surface tensions), were 1.3 J/m² too high on average, and their differences hardly beat predicting none (1.15 against 1.26 J/m²). The work functions of 41 faces, nearly all of elements, were 0.31 eV off, and 0.11 eV too low on average. Works between other compounds, and the distance, are unchecked. About a fifth of the library was added after this comparison: most of its magnets, ordered alloys and semimetals, every crystal of over 24 atoms, and those with Pr, Nd or a noble gas.", "properties": {"work of separation": {"bar": "missed, with an error in a change of 1.18 J/m², against a bar of 0.45 and 1.44 for predicting no change", "least_change_taken_as_resolved": "1.45 J/m²"}, "contact potential": {"bar": "missed, with an error in a change of 0.41 eV, against a bar of 0.30 and 0.82 for predicting no change", "least_change_taken_as_resolved": "0.45 eV"}}}, "warnings": ["Nothing tests whether the two crystals would react, or whether this interface could be grown. Other faces, endings or oxygen contents can give very different values."], "caution": "Some of these results are doubtful; see the notes after them.", "substrate": {"formula": "Mo2N", "space_group": "I4_1/amd", "lattice_lengths_A": [4.255, 4.255, 7.913], "face": "(001)", "cells_in_the_ending": 1, "outer_planes_before_relaxing": "Mo₂N, Mo₂N at 2.1 Å", "bare_work_function_eV": 3.76}, "film": {"formula": "Pd2B", "space_group": "Pnnm", "lattice_lengths_A": [4.702, 5.133, 3.137], "face": "(010)", "cells_in_the_ending": 1, "outer_planes_before_relaxing": "Pd, B at 0.8 Å, Pd at 1.6 Å, Pd at 2.6 Å", "bare_work_function_eV": 4.62}, "fit": "6 cells of Pd₂B(010) on 5 of Mo₂N(001), with [100] along [120], in 90.5 Å² and 180 atoms; the film is strained by +1.2% and +1.1% in the plane and −1.5% along its normal", "values": {"work_of_separation_J_per_m2": 2.86, "shortest_distance_across_A": 2.17, "contact_potential_eV": 0.86}, "standard_errors": {}, "definitions": {"work_of_separation_J_per_m2": "The energy to part the interface into two relaxed slabs, with the film still strained.", "shortest_distance_across_A": "The shortest distance between an atom of the substrate and one of the film.", "contact_potential_eV": "The film's work function less the substrate's, on the bare faces that join."}, "search": ["the learned potential PET-MAD, with D3's dispersion, relaxed 32 placings, and has a work of separation of 3.10 J/m² for this one", "Mo₂N ends, before relaxing and in one cell of its face, in Mo₂N, Mo₂N at 2.1 Å", "Pd₂B ends, before relaxing and in one cell of its face, in Pd, B at 0.8 Å, Pd at 1.6 Å, Pd at 2.6 Å"], "other_endings": [], "bonding": "shortest distance across 2.17 Å (Pd–N, the film's atom first); contacts within 1.17 times their covalent radii and 0.7 Å of both atoms' shortest: Pd–N 1.1 per nm² at 2.17 Å, B–Mo 14.4 per nm² at 2.19–2.75 Å, Pd–Mo 17.7 per nm² at 2.56–3.06 Å", "structure": {"cell_A": [[4.255, 8.51, 0.0], [-8.51, 4.255, 0.0], [0.0, 0.0, 38.4]], "symbols": "Mo N Mo Mo N Mo Mo N Mo Mo N Mo Mo N Mo Mo N Mo Mo N Mo Mo N Mo Mo N Mo Mo N Mo Mo N Mo Mo N Mo Mo N Mo Mo N Mo Mo N Mo Mo N Mo Mo N Mo Mo N Mo Mo N Mo Mo N Mo Mo N Mo Mo N Mo Mo N Mo Mo N Mo Mo N Mo Mo N Mo Mo N Mo Mo N Mo Mo N Mo Mo N Mo Pd B Pd Pd B Pd Pd B Pd Pd B Pd Pd B Pd Pd B Pd Pd B Pd Pd B Pd Pd B Pd Pd B Pd Pd B Pd Pd B Pd Pd B Pd Pd B Pd Pd B Pd Pd B Pd Pd B Pd Pd B Pd Pd B Pd Pd B Pd Pd B Pd Pd B Pd Pd B Pd Pd B Pd Pd B Pd Pd B Pd Pd B Pd Pd B Pd Pd B Pd Pd B Pd", "substrate_atoms": 90, "positions_from_the_learned_potential_A": [[-2.15, 6.51, 7.92], [-4.28, 6.31, 7.63], [-0.01, 8.48, 7.97], [-2.15, 4.26, 9.68], [-2.17, 6.36, 9.92], [-0.03, 6.33, 9.8], [-4.29, 4.28, 11.72], [-2.18, 4.26, 11.81], [-2.11, 6.39, 11.99], [-4.26, 6.39, 13.6], [-4.17, 4.25, 13.78], [-2.09, 8.53, 13.88], [-2.09, 6.36, 15.81], [-4.19, 6.41, 15.65], [-0.03, 8.51, 15.9], [-2.15, 4.27, 17.8], [-2.25, 6.41, 17.86], [-0.12, 6.48, 17.71], [-2.15, 10.77, 7.92], [-4.28, 10.56, 7.63], [-4.27, 4.22, 7.97], [-2.15, 8.52, 9.68], [-2.17, 10.62, 9.92], [-0.03, 10.59, 9.8], [-4.29, 8.53, 11.72], [-2.18, 8.51, 11.81], [-2.11, 10.64, 11.99], [-4.24, 10.65, 13.63], [-4.18, 8.51, 13.82], [-6.34, 4.25, 13.88], [-2.08, 10.61, 15.65], [-4.19, 10.65, 15.72], [-4.19, 4.26, 15.87], [-2.08, 8.58, 17.68], [-2.2, 10.67, 17.68], [-0.04, 10.59, 17.74], [-6.41, 6.51, 7.92], [-0.03, 2.05, 7.63], [-4.27, 8.48, 7.97], [-6.41, 4.26, 9.68], [-6.42, 6.36, 9.92], [-4.28, 6.33, 9.8], [-0.03, 0.02, 11.72], [-6.43, 4.26, 11.81], [-6.37, 6.39, 11.99], [-0.01, 2.13, 13.6], [-8.43, 4.26, 13.8], [-6.34, 8.51, 13.89], [-6.34, 6.42, 15.73], [0.04, 2.14, 15.67], [-4.32, 8.55, 15.93], [-6.27, 4.23, 17.46], [-6.44, 6.31, 17.78], [-4.36, 6.36, 17.68], [2.1, 6.51, 7.92], [-0.03, 6.31, 7.63], [-4.27, 12.73, 7.97], [2.1, 4.26, 9.68], [2.09, 6.36, 9.92], [-4.28, 10.59, 9.8], [-0.03, 4.28, 11.72], [2.08, 4.26, 11.81], [2.14, 6.39, 11.99], [0.0, 6.38, 13.6], [0.08, 4.25, 13.81], [2.18, 8.5, 13.87], [2.21, 6.36, 15.83], [0.07, 6.36, 15.66], [4.16, 8.52, 15.91], [2.11, 4.22, 17.79], [2.05, 6.34, 17.84], [-4.35, 10.84, 17.85], [-2.15, 2.26, 7.92], [-0.03, 10.56, 7.63], [-0.01, 4.22, 7.97], [2.1, 8.52, 9.68], [-2.17, 2.11, 9.92], [-0.03, 2.08, 9.8], [-0.03, 8.53, 11.72], [2.08, 8.51, 11.81], [-2.11, 2.13, 11.99], [-0.03, 10.64, 13.61], [0.08, 8.51, 13.81], [-2.06, 4.26, 13.87], [-2.08, 2.1, 15.91], [-4.16, 2.11, 15.67], [-0.07, 4.24, 15.92], [2.05, 8.43, 17.86], [-2.21, 2.16, 17.98], [-0.02, 2.2, 17.76], [1.95, 7.9, 30.77], [-1.08, 5.39, 30.17], [0.87, 5.74, 29.43], [0.51, 8.56, 28.37], [1.4, 6.79, 27.66], [-0.54, 6.46, 26.87], [1.94, 7.87, 25.91], [-1.08, 5.37, 25.13], [0.92, 5.71, 24.46], [0.49, 8.43, 23.44], [1.42, 6.62, 22.59], [-0.57, 6.25, 22.25], [1.7, 7.83, 20.94], [-0.06, 4.28, 18.44], [0.72, 5.54, 20.02], [-0.18, 3.64, 30.77], [1.05, 9.65, 30.17], [-1.26, 1.49, 29.43], [-1.62, 4.31, 28.37], [-0.73, 2.53, 27.66], [-2.67, 2.21, 26.87], [-0.19, 3.62, 25.91], [1.04, 9.63, 25.13], [-1.3, 1.46, 24.42], [-1.71, 4.13, 23.52], [-0.9, 2.65, 22.16], [-2.99, 2.11, 22.09], [0.52, 3.02, 20.53], [-0.08, 8.54, 18.59], [-1.58, 1.57, 19.94], [-3.73, 10.73, 30.77], [1.76, 3.97, 30.17], [-4.8, 8.58, 29.43], [3.35, 7.15, 28.37], [-4.28, 9.62, 27.66], [2.3, 5.04, 26.87], [-3.74, 10.71, 25.91], [1.75, 3.95, 25.13], [-4.78, 8.55, 24.42], [3.32, 7.05, 23.44], [-4.11, 9.67, 22.68], [-6.02, 9.13, 21.98], [-3.84, 10.78, 20.86], [-6.17, 8.32, 20.09], [-4.19, 8.44, 19.5], [-5.85, 6.48, 30.77], [3.89, 8.23, 30.17], [-6.93, 4.32, 29.43], [1.22, 2.89, 28.37], [-6.41, 5.37, 27.66], [0.17, 0.79, 26.87], [-5.86, 6.46, 25.91], [3.88, 8.21, 25.13], [-6.96, 4.31, 24.38], [1.07, 2.92, 23.36], [-6.53, 5.45, 22.58], [-0.06, 0.73, 22.11], [-5.46, 6.4, 20.97], [3.45, 8.04, 19.72], [-7.37, 4.58, 19.78], [-0.89, 9.31, 30.77], [-3.92, 6.81, 30.17], [-1.97, 7.16, 29.43], [-2.33, 9.98, 28.37], [-1.44, 8.2, 27.66], [-3.38, 7.88, 26.87], [-0.9, 9.29, 25.91], [-3.92, 6.79, 25.13], [-1.98, 7.14, 24.45], [-2.15, 9.91, 23.32], [-1.27, 8.22, 22.2], [-3.31, 7.8, 22.07], [-0.92, 9.6, 20.46], [-3.45, 5.94, 20.66], [-1.76, 7.05, 20.03], [-3.02, 5.06, 30.77], [-1.79, 11.06, 30.17], [-4.09, 2.9, 29.43], [-4.45, 5.73, 28.37], [-3.57, 3.95, 27.66], [-5.5, 3.63, 26.87], [-3.03, 5.04, 25.91], [-1.79, 11.05, 25.13], [-4.15, 2.91, 24.44], [-4.48, 5.64, 23.44], [-3.53, 4.08, 22.36], [-5.6, 3.63, 21.97], [-2.0, 4.36, 20.78], [-1.87, 11.4, 20.08], [-4.42, 4.19, 19.58]], "relaxed_positions_A": [[-2.15, 6.51, 7.92], [-4.28, 6.31, 7.63], [-0.01, 8.48, 7.97], [-2.15, 4.26, 9.68], [-2.17, 6.36, 9.92], [-0.03, 6.33, 9.8], [-4.29, 4.28, 11.72], [-2.18, 4.26, 11.81], [-2.11, 6.39, 11.99], [-4.26, 6.38, 13.62], [-4.25, 4.26, 13.81], [-2.13, 8.51, 13.9], [-2.12, 6.37, 15.76], [-4.25, 6.39, 15.69], [-0.0, 8.53, 15.92], [-2.12, 4.27, 17.85], [-2.21, 6.42, 17.79], [-0.13, 6.49, 17.74], [-2.15, 10.77, 7.92], [-4.28, 10.56, 7.63], [-4.27, 4.22, 7.97], [-2.15, 8.52, 9.68], [-2.17, 10.62, 9.92], [-0.03, 10.59, 9.8], [-4.29, 8.53, 11.72], [-2.18, 8.51, 11.81], [-2.11, 10.64, 11.99], [-4.28, 10.64, 13.64], [-4.25, 8.51, 13.82], [-6.38, 4.27, 13.92], [-2.15, 10.63, 15.75], [-4.26, 10.64, 15.71], [-4.23, 4.26, 15.91], [-2.12, 8.54, 17.68], [-2.14, 10.66, 17.8], [-0.02, 10.55, 17.81], [-6.41, 6.51, 7.92], [-0.03, 2.05, 7.63], [-4.27, 8.48, 7.97], [-6.41, 4.26, 9.68], [-6.42, 6.36, 9.92], [-4.28, 6.33, 9.8], [-0.03, 0.02, 11.72], [-6.43, 4.26, 11.81], [-6.37, 6.39, 11.99], [-0.01, 2.13, 13.63], [-8.51, 4.26, 13.82], [-6.38, 8.54, 13.89], [-6.39, 6.4, 15.75], [-0.02, 2.12, 15.71], [-4.25, 8.54, 15.93], [-6.31, 4.25, 17.58], [-6.37, 6.34, 17.83], [-4.3, 6.39, 17.73], [2.1, 6.51, 7.92], [-0.03, 6.31, 7.63], [-4.27, 12.73, 7.97], [2.1, 4.26, 9.68], [2.09, 6.36, 9.92], [-4.28, 10.59, 9.8], [-0.03, 4.28, 11.72], [2.08, 4.26, 11.81], [2.14, 6.39, 11.99], [0.02, 6.39, 13.62], [0.0, 4.25, 13.83], [2.13, 8.48, 13.89], [2.14, 6.36, 15.71], [0.01, 6.37, 15.68], [4.26, 8.52, 15.94], [2.13, 4.28, 17.87], [2.15, 6.36, 17.74], [-4.21, 10.77, 17.81], [-2.15, 2.26, 7.92], [-0.03, 10.56, 7.63], [-0.01, 4.22, 7.97], [2.1, 8.52, 9.68], [-2.17, 2.11, 9.92], [-0.03, 2.08, 9.8], [-0.03, 8.53, 11.72], [2.08, 8.51, 11.81], [-2.11, 2.13, 11.99], [-0.0, 10.64, 13.64], [0.0, 8.51, 13.83], [-2.12, 4.22, 13.9], [-2.14, 2.15, 15.88], [-4.24, 2.13, 15.72], [-0.05, 4.25, 15.94], [2.08, 8.41, 17.9], [-2.18, 2.2, 17.96], [0.09, 2.26, 17.77], [2.2, 8.06, 30.89], [-0.82, 5.56, 30.28], [1.13, 5.91, 29.55], [0.76, 8.73, 28.49], [1.65, 6.95, 27.77], [-0.29, 6.63, 26.98], [2.19, 8.04, 26.02], [-0.83, 5.54, 25.24], [1.17, 5.88, 24.58], [0.76, 8.71, 23.48], [1.69, 6.86, 22.78], [-0.29, 6.49, 22.34], [1.92, 7.87, 20.98], [-0.02, 4.34, 18.49], [0.81, 5.65, 20.03], [0.07, 3.81, 30.89], [1.3, 9.81, 30.28], [-1.0, 1.65, 29.55], [-1.36, 4.48, 28.49], [-0.48, 2.7, 27.77], [-2.41, 2.37, 26.98], [0.07, 3.79, 26.02], [1.3, 9.8, 25.24], [-1.04, 1.64, 24.54], [-1.44, 4.38, 23.61], [-0.55, 2.73, 22.61], [-2.54, 2.38, 22.09], [0.37, 3.23, 20.76], [-0.04, 8.53, 18.73], [-1.41, 1.53, 19.87], [-3.47, 10.9, 30.89], [2.01, 4.14, 30.28], [-4.55, 8.74, 29.55], [3.6, 7.31, 28.49], [-4.02, 9.79, 27.77], [2.55, 5.21, 26.98], [-3.48, 10.88, 26.02], [2.01, 4.12, 25.24], [-4.55, 8.69, 24.47], [3.61, 7.16, 23.54], [-3.92, 9.72, 22.67], [-5.88, 9.31, 22.02], [-3.63, 10.81, 20.81], [-6.2, 8.38, 20.15], [-4.13, 8.39, 19.61], [-5.6, 6.64, 30.89], [4.14, 8.4, 30.28], [-6.68, 4.49, 29.55], [1.47, 3.06, 28.49], [-6.15, 5.53, 27.77], [0.42, 0.96, 26.98], [-5.61, 6.62, 26.02], [4.13, 8.38, 25.24], [-6.7, 4.47, 24.54], [1.38, 3.06, 23.5], [-6.28, 5.55, 22.76], [0.19, 0.84, 22.25], [-5.48, 6.55, 21.08], [3.6, 8.02, 19.65], [-7.26, 4.7, 19.91], [-0.64, 9.48, 30.89], [-3.66, 6.98, 30.28], [-1.71, 7.33, 29.55], [-2.07, 10.15, 28.49], [-1.19, 8.37, 27.77], [-3.12, 8.05, 26.98], [-0.64, 9.46, 26.02], [-3.67, 6.96, 25.24], [-1.73, 7.31, 24.52], [-2.01, 10.04, 23.42], [-1.06, 8.43, 22.29], [-3.1, 7.86, 22.11], [-0.46, 9.94, 20.68], [-3.48, 6.41, 20.36], [-1.36, 7.5, 20.12], [-2.76, 5.23, 30.89], [-1.53, 11.23, 30.28], [-3.84, 3.07, 29.55], [-4.2, 5.89, 28.49], [-3.31, 4.12, 27.77], [-5.25, 3.79, 26.98], [-2.77, 5.21, 26.02], [-1.54, 11.21, 25.24], [-3.89, 3.03, 24.46], [-4.27, 5.8, 23.57], [-3.33, 4.22, 22.54], [-5.38, 3.79, 22.1], [-2.1, 4.94, 20.93], [-1.67, 11.55, 20.21], [-4.34, 4.3, 19.6]], "largest_force_eV_per_A": 0.046}, "notes_on_the_results": {"known_limit": "The crystals have begun to react or mix, which the values include, where atoms have lost at least half of their shortest bonds to their own crystal and are bonded to the other: 2 B of Pd₂B (from Pd to Mo) and 1 Pd of Pd₂B (from B to N).", "warnings": ["The interface has rearranged, moving an atom of B in Pd₂B by 2.4 Å. The work includes that, and another search could end elsewhere."]}, "run_times": ["structure search with the learned potential PET-MAD and D3 (180 atoms): 334 s on 16 vCPUs (Intel Xeon).", "r²SCAN+rVV10 relaxation of a slab in our DFT code, 4 runs (90 to 180 atoms): 142 to 1,849 s each on 16 vCPUs (AMD EPYC, Intel Xeon).", "r²SCAN+rVV10 single point of a slab in our DFT code (180 atoms): 198 s on 60 vCPUs (AMD EPYC).", "r²SCAN+rVV10 single point of a slab in our DFT code, 2 runs (90 atoms): 75 to 253 s each on 16 vCPUs (AMD EPYC, Intel Xeon)."]}